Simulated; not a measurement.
{"formula": "Y3CBi", "space_group": "P4/mbm", "property": "orbital make-up of the electronic states", "method": {"name": "r²SCAN, with Löwdin's projections of the states", "program": "our DFT code", "known_error": "In our tests on 61 crystals, our DFT code and VASP agreed within 0.05 eV on a centre and 1 point on a share nine times in ten, but another choice of orbitals often changes a share by 10 to 60% of itself, and typically moves a centre by 0.1 eV, or by 0.3 for an early metal's d and 0.7 for a metal's p."}, "notes": ["Our DFT code projects the states on free atoms' orbitals, made orthogonal by Löwdin's method, and our own script averages over energy, so counts and shares are approximate.", "A shell's centre is the mean energy of the middle 80% of its filled states, over all its element's atoms, and its marks are the means around their 10% and 90% points. Its count includes its share of the bonds, so a formally empty shell has one too.", "Energies are from the Fermi level, and states are counted down to −17 eV. A shell may have gaps between its marks, so its centre is a mean and needn't be a level. Weight in a distant band can pull a mark far out, and the centre too.", "Densities of states are of both spins, and are converged to about 5%, except beside narrow peaks and in dips. Those at the Fermi level are averaged over about 0.1 eV, so beside a steep edge they take in its tail.", "The rest of the states lies in shells that aren't named, such as most elements' outer s, or in no orbital, as between the atoms. Most metals' empty p shells aren't projected on, so their neighbours' counts and shares take in part of that weight.", "The d shell of Y is wide enough to take in part of the neighbours' states, so its weight in the filled states and at the Fermi level can be too high.", "These states are calculated without spin–orbit coupling, which would split Bi 6p."], "values": {"filled_shells": {"Y 4d": {"electrons_per_atom": 2.1, "centre_eV": null, "lower_mark_eV": null, "upper_mark_eV": -0.2}, "C 2p": {"electrons_per_atom": 3.4, "centre_eV": -2.64, "lower_mark_eV": -4.1, "upper_mark_eV": -1.7}, "Bi 6s": {"electrons_per_atom": 1.6, "centre_eV": -11.85, "lower_mark_eV": -12.0, "upper_mark_eV": -11.4}, "Bi 6p": {"electrons_per_atom": 3.7, "centre_eV": -3.54, "lower_mark_eV": -4.6, "upper_mark_eV": -2.7}}, "states_at_the_fermi_level_per_eV_per_atom": 0.61, "mean_states_per_eV_per_atom_in_ranges_from_the_fermi_level": {"−1.5 to 0 eV": 0.29, "−0.3 to 0 eV": 0.58, "0 to 0.3 eV": 0.66, "0 to 1.5 eV": 1.0}, "shares_at_the_fermi_level_percent": {"Y 4d": 86, "C 2p": 4, "Bi 6p": 2, "Bi 6s": 1, "the rest": 7}, "states_at_the_fermi_level_per_eV_per_atom_of_its_element": {"Y 4d": 0.87, "C 2p": 0.11, "Bi 6s": 0.031, "Bi 6p": 0.06}}, "structure": {"cell": {"a": 6.936, "c": 4.938}, "sites": [["Y", "2a", 0, 0, 0], ["Y", "4h", 0.2255, 0.7255, 0.5], ["C", "2b", 0, 0, 0.5], ["Bi", "2d", 0, 0.5, 0]], "relaxed_in": "r²SCAN", "starting_structure": "a calculated one from the Alexandria database"}, "ground_state": {"method": "r²SCAN", "program": "our DFT code", "energy_above_hull_meV_per_atom": 19, "magnetic_order": "none"}, "notes_on_the_results": {"notes": ["Part of Y 4d lies far down, among the s bands, which pull its lower mark down to −7.7 eV, and can pull its centre too, which comes out at −2.52 eV, so neither is given as a value.", "Within 1.5 eV of the Fermi level the density of states, per eV and atom and averaged over about 0.1 eV, is highest (1.51) at +1.15 eV. Within 1.5 eV of the Fermi level it is lowest (0.085) at −1.25 eV.", "The remaining notes are on the crystal's structure and ground state.", "The crystal lies 19 meV per atom above another structure of this formula, one from OQMD in space group Cmmm."]}, "run_times": {"this_property": ["Our DFT code, r²SCAN single point with density of states (10 atoms, 175 k-points, 1,300-point k-mesh for the density of states): 15 s on 16 vCPUs (Intel Xeon)."]}}